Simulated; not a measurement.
{"formula": "Ba2IrGa2", "space_group": "R-3m", "property": "plasma frequency and Fermi velocity", "method": {"name": "r²SCAN+rVV10", "program": "The DFT code and BoltzTraP2 26.3.1", "known_error": "In our tests on 28 metals, its plasma frequencies missed the measured ones by 13% in the median and were mostly too high, most of all in the magnets Fe and FeSn, at 1.7 and 2.6 times the measured."}, "notes": ["BoltzTraP2 interpolated the bands from 512 irreducible k-points. The sums over the Fermi surface are at 300 K, without spin–orbit coupling. The plasma frequency is Drude's, unscreened. All electrons are taken to have one mean free path λ, which isn't calculated. Correlations that make electrons heavier are left out.", "These are the figures of the magnetic order that is given, and can change much with that order.", "The remaining notes are on the crystal's structure and ground state.", "r²SCAN+rVV10 can give a metal moments that are too large, or that the real one lacks, and can choose the wrong order."], "caution": "The crystal's structure or ground state is in some doubt; see the notes after the results.", "values": {"plasma_frequency_eV": 3.0, "rms_fermi_velocity_1e5_m_per_s": 3.88, "resistivity_times_mean_free_path_1e-16_ohm_m2": 24.2, "lowest_plasma_frequency_eV": 1.02, "highest_plasma_frequency_eV": 3.61, "resistivity_times_mean_free_path_along_best_axis_1e-16_ohm_m2": 17.3, "resistivity_times_mean_free_path_along_worst_axis_1e-16_ohm_m2": 122}, "structure": {"cell": {"a": 4.291, "c": 29.159}, "sites": [["Ba", "6c", 0, 0, 0.4309], ["Ir", "3a", 0, 0, 0], ["Ga", "6c", 0, 0, 0.3121]], "relaxed_in": "r²SCAN+rVV10", "starting_structure": "a calculated one from the Alexandria database"}, "ground_state": {"method": "r²SCAN+rVV10", "program": "dft", "energy_above_hull_meV_per_atom": 66, "magnetic_order": "antiferromagnetic"}, "notes_on_the_results": {"notes": ["The plasma frequency is 3.61 eV in the ab plane and 1.02 along c, with a root mean square of 3.00. On their own k-mesh, these sums have 0.71 states per eV and atom at the Fermi level.", "The resistivity times λ is 17.3 × 10⁻¹⁶ Ω m² in the ab plane and 122 along c, with a harmonic mean of 24.2.", "The remaining notes are on the crystal's structure and ground state.", "The crystal's strongest bonds, judged by their lengths, formed layers before its relaxation, and now form a three-dimensional network."]}, "run_times": {"this_property": ["r²SCAN+rVV10 single point with band energies, 7 runs (10 atoms, 361 k-points, spin-polarised): from 23 s (bands at 32 k-points) to 71 s (bands at 512 k-points) on 16 vCPUs, summing to 5.5 min.", "BoltzTraP2, band interpolation and Boltzmann transport, 4 runs (10 atoms, 14 bands): from 7 s (32 irreducible k-points) to 10 s (512 irreducible k-points) on 4 vCPUs (AMD EPYC), summing to 32 s.", "Together these used 90 vCPU-minutes."]}}